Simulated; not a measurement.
{"formula": "CePt3", "space_group": "Pm-3m", "property": "optical response and colour of a metal", "method": {"name": "r²SCAN", "program": "dft", "known_error": "In our tests on 21 metals, its reflectance near 633 nm missed the measured one by 4 percentage points in the median, but by 19 to 28 in copper, TiN and AuAl₂, and in an earlier test by 38 in VN."}, "notes": ["The spectrum is that of independent particles, without local fields or spin–orbit coupling. The free electrons' damping isn't calculated, but taken as 0.1 eV. The transitions between bands are smeared by 0.1 eV, and their lifetimes, which would smooth peaks and dips, are left out.", "A reflectance is a flat surface's at normal incidence, and the colour is that of its mirror reflection in daylight. They and ε are means over polarisations. The film is free-standing and has that mean ε, and the sunlight is AM1.5G. The sphere is far smaller than the wavelength, and a value for a range is a mean over photon energy. The dip is the lowest clear local minimum from 390 to 750 nm, and its place is only rough.", "Correlation, which makes the electrons of a narrow f band heavier, is left out, so the real plasma energies are probably lower. r²SCAN misplaces the f levels of Ce, so the transitions from or to them are unreliable.", "The lowest plasmon is taken as the first energy at which ε₁ rises through zero with an ε₂ under 2, or under 5 if that zero is sharp. The strongest peak of energy loss can lie far higher. Over 8 eV ε₁ often grazes zero, so the plasmon can be many eV wide, and another zero could have counted. Its energy hasn't been tested against measurement.", "The remaining notes are on the crystal's structure and ground state.", "r²SCAN leaves the 4f electron of trivalent Ce at the Fermi level, which can make an insulator a metal. A partly filled 4f shell has several states in r²SCAN, and a calculation can end in one that is up to 0.1 eV per atom above the lowest."], "caution": "The crystal's structure or ground state is in some doubt; see the notes after the results.", "values": {"unscreened_plasma_energy_of_free_electrons_eV": 1.09, "lowest_plasmon_eV": 13.48, "interband_onset_eV": null, "reflectance_percent": {"450 nm": 59, "550 nm": 56, "633 nm": 50, "650 nm": 49}, "permittivity_at_633_nm": {"ε1": 27, "ε2": 18}, "dip_in_reflectance": {"wavelength_nm": 720, "reflectance_percent": 45}, "interband_ε2": {"0.5 eV": 27, "0.75 eV": 45, "1 eV": 20, "1.25 eV": 23, "1.5 eV": 24, "2 eV": 19, "3 eV": 28, "5 eV": 12}, "colour_CIELAB": {"L*": 80, "a*": -4, "b*": -3, "C*": 5}, "sunlight_absorbed_by_an_opaque_piece_percent": 46, "daylight_through_a_10_nm_film_percent": 13, "absorption_of_a_small_sphere_in_water_um2_per_um3": {"400 to 700 nm": 6.0, "700 to 1350 nm": 3.2}, "mean_interband_ε2_from_800_to_2500_nm": 29}, "structure": {"cell": {"a": 4.146}, "sites": [["Ce", "1a", 0, 0, 0], ["Pt", "3c", 0, 0.5, 0.5]], "relaxed_in": "r²SCAN", "starting_structure": "a calculated one from the Materials Project"}, "ground_state": {"method": "r²SCAN", "program": "dft", "energy_above_hull_meV_per_atom": 0, "magnetic_order": "none"}, "notes_on_the_results": {"notes": ["With the transitions between bands, the lowest plasmon lies at 13.48 eV, where the mean ε₁ rises through zero and ε₂, with the free electrons' part, is 1.2.", "Up to 8 eV, the mean ε₂ of the transitions between bands has local peaks of 46 at 0.7 eV, 34 at 1.4 eV and 40 at 2.5 eV. It is already over 1 at 0.3 eV, the lowest energy that is looked at, so no onset is given. A clear window, in which it stays under 1 just above the plasmon, is looked for only where the plasmon lies under 5 eV.", "Between 0.5 and 5 eV, a small sphere of it in water absorbs with its most prominent peak at 1.56 eV, where its cross-section for each volume is 5.2 μm² per μm³ and ε is 12 + 19i. By 5 eV that cross-section has risen further, to 46. The sphere's plasmon needs ε₁ near −3.5 and a small ε₂.", "The remaining notes are on the crystal's structure and ground state.", "Learned potentials relaxed some other structures of this formula and put them higher, and DFT didn't calculate them, so one may still be lower.", "Spin–orbit coupling takes the ground state's density of states at the Fermi level from 0.51 to 0.30 per eV per atom. So large a change may come from a sharp peak, and is then unreliable."]}, "run_times": {"this_property": ["r²SCAN single point with independent-particle optics (4 atoms, 864 k-points, 49 empty bands): 2.0 min on 4 vCPUs (Intel Xeon)."]}}